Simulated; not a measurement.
{"formula": "Ca6Au5P", "space_group": "Immm", "property": "electric field gradients and quadrupole couplings", "method": {"name": "r²SCAN", "program": "dft", "known_error": "These runs use's own PAW data, which differ from the ground state's."}, "notes": ["The gradients are for atoms at rest. Vzz is the tensor's principal value of largest size. A coupling is the size of eQVzz/h, for the isotope's tabulated quadrupole moment Q (Stone, IAEA, INDC(NDS)-0833, 2021). A site's number counts its element's sites in the structure's order.", "Spin–orbit coupling is left out, which can move the gradients at and beside Au. In our tests it moved some heavy elements' by next to nothing, and Bi's in Bi₂Se₃ by over half."], "caution": "Some of these results are doubtful; see the notes after them.", "values": {"sites": {"Ca1": {"Vzz_1e21_V_per_m2": 0.85, "asymmetry": 0.05, "isotope": "43Ca", "quadrupole_coupling_size_MHz": 0.843, "highest_NQR_line_MHz": 0.181}, "Ca2": {"Vzz_1e21_V_per_m2": -0.6, "asymmetry": 0.37, "isotope": "43Ca", "quadrupole_coupling_size_MHz": 0.592, "highest_NQR_line_MHz": 0.125}, "Au1": {"Vzz_1e21_V_per_m2": 17.9, "asymmetry": 0.1, "Vzz_axis": "along b", "isotope": "197Au", "quadrupole_coupling_size_MHz": 237, "highest_NQR_line_MHz": 119}, "Au2": {"Vzz_1e21_V_per_m2": -4.1, "asymmetry": 0.62, "Vzz_axis": "along c", "isotope": "197Au", "quadrupole_coupling_size_MHz": 54.3, "highest_NQR_line_MHz": 28.8}, "Au3": {"Vzz_1e21_V_per_m2": -5.93, "asymmetry": 0.13, "Vzz_axis": "along b", "isotope": "197Au", "quadrupole_coupling_size_MHz": 78.4, "highest_NQR_line_MHz": 39.3}, "P": {"Vzz_1e21_V_per_m2": -0.43, "asymmetry": 0.54}}}, "structure": {"cell": {"a": 5.02, "b": 7.21, "c": 15.359}, "sites": [["Ca", "4g", 0, 0.2621, 0], ["Ca", "8l", 0, 0.2425, 0.3389], ["Au", "2b", 0, 0.5, 0.5], ["Au", "4i", 0, 0, 0.1652], ["Au", "4j", 0.5, 0, 0.3165], ["P", "2c", 0.5, 0.5, 0]], "relaxed_in": "r²SCAN", "starting_structure": "a guess, made by putting other elements into a known structure and scaling its cell"}, "ground_state": {"method": "r²SCAN", "program": "dft", "energy_above_hull_meV_per_atom": 49, "magnetic_order": "none"}, "notes_on_the_results": {"notes": ["At Au2, a coarser mesh of k-points changes the gradient by 12%.", "At Au3, a coarser mesh of k-points changes the gradient by 10%.", "By Löwdin's projections in the DFT code, Au1's d orbitals hold 9.72 electrons, and dxy + dx²−y² − (dxz + dyz)/2 − dz² is −0.02, with z along the axis of Vzz; Au2's d orbitals hold 9.71 electrons, and dxy + dx²−y² − (dxz + dyz)/2 − dz² is 0.00, with z along the axis of Vzz; Au3's d orbitals hold 9.72 electrons, and dxy + dx²−y² − (dxz + dyz)/2 − dz² is +0.01, with z along the axis of Vzz. These counts move charge from anions to cations, so they compare only between sites with like neighbours, and to about 0.03 electron. A positive imbalance makes Vzz more positive, but uneven p orbitals, which aren't counted, often outweigh it.", "The gradient at Au1, Au2 and Au3 is less sure than the known error says. Those of linear gold(I) were 11 to 38% too small, and those of square-planar gold(III) up to 1.9 mm/s off, most of all where the measured one is near zero.", "At Ca1, Ca2 and P, a coarser mesh of k-points may change the gradient by up to a quarter, or by 0.04 × 10²¹ V/m² where it is small."]}, "run_times": {"this_property": ["r²SCAN single point with electric field gradients (12 atoms, 648 k-points): 2.4 min on 4 vCPUs (Intel Xeon).", "r²SCAN single point with electric field gradients on a coarser k-mesh as a check (12 atoms, 320 k-points): 34 s on 4 vCPUs (Intel Xeon).", "r²SCAN single point (12 atoms, 320 k-points): 16 s on 16 vCPUs (Intel Xeon).", "Together these used 16 vCPU-minutes."]}}